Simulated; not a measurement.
{"material": "amorphous SiO₂/largely crystalline HfO₂ with an oxide layer of Rb", "family": "dipole layers between amorphous silica and largely crystalline hafnia", "design": {"dopant": "Rb", "codopant": null, "share": 50}, "added_cations_1e14_per_cm2": {"Rb": 7.26}, "method": "Learned potentials made this structure. NEP89 quenched the two films, and PET-MAD relaxed them, and then, with every mass set to 25 u, melted the middle of the stack at 5000 K, held it at 3200 K for 4.5 ps, cooled it to 1400 K in 9 ps and then to 100 K, and relaxed it. r²SCAN at 500 eV (PAW, Γ point, dipole correction) then relaxed it for up to 12 steps, towards 0.12 eV/Å. Atoms tagged 0 stayed where the potentials put them, and those tagged 2 moved as one body. The undoped stacks' and crystalline oxides' values were calculated beforehand in the DFT code, with the same PAW files. A threshold shift is the vacuum step of a blank, which is the same stack with a layer of HfO₂, less this stack's.", "check_against_measurements": "This method missed its check: for six elements, differences between mean shifts were 0.32 V off, where 0.25 was allowed and predicting no change gives 0.44. That supports a large change's direction, and not its size. The other quantities are unchecked. No measured shift was compared for Rb.", "limits": "There is no silicon channel, gate metal or fixed charge, and the layer was put at the interface by hand. The potentials have no explicit long-range electrostatics. PET-MAD's energies favour large dipoles more than r²SCAN's do, so it probably exaggerates differences between layers. The slab's free faces can set its gap. The melt's height is fixed by an assumed volume for each oxide, which the added thickness mostly repeats.", "note": "This is one small glass. Its step scatters from glass to glass by 0.6 to 1.2 V, depending on the layer, so only the mean of many is a prediction. A state's shares are as the DFT code divides it among the atoms, and another division would give other shares.", "zero_of_the_shifts": "The blank only adds HfO₂ to HfO₂, which should shift nothing, yet its vacuum step lies 0.26 ± 0.05 V from that of the stack with no layer, for an unknown cause. So the zero of these shifts is unsure by about that much, and those from the blank were mostly more negative than the measured ones.", "threshold_shift_of_all_cells_V": {"mean": -2.166, "standard_error": 0.126, "cells": 112, "mean_from_the_stack_with_no_layer": -1.906}, "r2SCAN": {"vacuum_step_hafnia_less_silica_eV": 2.338, "slab_gap_eV": 1.746, "highest_filled_state_shares": {"O": 0.94, "Si": 0.0, "Hf": 0.05, "Rb": 0.0}, "lowest_empty_state_shares": {"O": 0.63, "Si": 0.35, "Hf": 0.0, "Rb": 0.02}, "threshold_shift_V": -3.946, "largest_force_left_eV_per_angstrom": 0.104, "dopants": {"Rb": {"effective_coordination_number": 5.05, "oxygen_bond_angstrom": 2.859, "share_of_its_oxygens_on_Si": 0.58, "share_of_its_oxygens_on_Hf": 0.42}}, "Si_O_Si_bridges": 46, "oxygens_on_one_Si": 4, "O_O_bonds": 0}, "structure_from_the_learned_potentials": {"cell_angstrom": [10.5, 10.5, 29.0], "elements": "O O O Si O Si O Si O O O Si Si O Si O Si O O Si O O O Si Si O O O Si Si O Si O Si O Si O Si O Si O O Si O Si O O O O Si O O O O O O O O O O Si O Si O Si O O O O O Si O Hf Hf O Hf O O O O O O Hf O Hf Hf O Hf O Hf O O O O O Hf Hf Hf O O Hf O Hf O O O O Hf Hf O O O Hf O O O Hf O O Hf O O O Hf O O O O O O Hf O Hf O O O Hf O O Hf O O Hf O Rb Rb Rb O O Rb O Rb Rb O Rb Rb", "tags": "111010011010001111101001000000111001010101100100101101010011110010001110222112122122121111221112111212121121212122121122212221212111212212121221111111111111", "positions_angstrom": [[2.426, 5.834, 9.745], [3.526, 1.649, 11.507], [4.812, 0.287, 9.702], [3.048, 6.274, 8.307], [5.556, 5.458, 9.235], [3.704, 4.766, 5.842], [3.866, 1.414, 7.352], [3.596, 0.181, 10.769], [0.662, 7.485, 14.406], [5.513, 8.206, 5.227], [6.513, 5.552, 11.641], [8.765, 9.824, 6.16], [5.03, 0.634, 8.169], [2.208, 0.648, 5.403], [1.572, 7.895, 13.21], [4.08, 9.62, 11.834], [5.601, 7.032, 8.83], [5.128, 10.027, 14.309], [8.543, 1.63, 9.716], [8.962, 6.721, 6.351], [4.184, 6.722, 11.382], [8.94, 5.704, 7.631], [10.147, 10.12, 5.315], [2.851, 5.866, 11.314], [7.987, 1.631, 8.146], [7.657, 6.452, 5.38], [0.04, 3.918, 8.788], [5.44, 9.821, 7.278], [5.764, 9.775, 5.67], [8.961, 4.293, 8.427], [1.081, 9.134, 12.244], [4.505, 9.015, 13.312], [0.712, 1.438, 8.772], [3.611, 1.467, 5.752], [2.461, 5.691, 5.239], [5.754, 7.019, 11.57], [8.666, 0.412, 7.35], [9.201, 1.968, 11.234], [1.766, 6.825, 7.486], [1.01, 10.362, 8.948], [6.324, 6.992, 7.424], [7.911, 4.403, 9.705], [3.66, 3.123, 10.844], [6.371, 1.542, 8.219], [6.106, 6.777, 5.819], [9.713, 0.548, 11.887], [8.414, 3.063, 7.497], [5.112, 5.533, 5.416], [2.366, 10.269, 9.836], [1.471, 6.856, 5.877], [6.232, 7.756, 10.154], [10.443, 9.548, 9.856], [4.819, 0.511, 5.075], [3.19, 4.342, 11.83], [8.879, 8.308, 6.756], [5.292, 3.36, 10.572], [3.632, 4.993, 7.462], [3.628, 3.132, 5.429], [1.676, 6.536, 12.171], [0.163, 2.764, 11.024], [10.138, 9.511, 11.527], [5.793, 7.948, 12.874], [1.202, 9.896, 5.822], [1.726, 8.403, 5.342], [6.385, 4.578, 10.303], [1.096, 9.805, 7.426], [4.09, 7.516, 8.505], [7.354, 10.024, 5.343], [8.197, 2.674, 12.216], [2.522, 3.116, 9.664], [0.914, 2.808, 9.585], [10.402, 6.494, 5.609], [4.099, 9.355, 23.491], [9.356, 9.35, 23.503], [5.246, 0.602, 23.925], [3.157, 9.311, 19.703], [1.489, 5.85, 18.304], [0.319, 2.35, 22.106], [9.711, 2.087, 18.248], [5.571, 5.854, 22.106], [5.242, 4.105, 23.92], [1.607, 9.314, 18.307], [4.095, 5.852, 23.49], [8.102, 2.35, 21.92], [3.236, 2.267, 19.717], [1.437, 0.602, 22.388], [4.436, 2.732, 18.094], [0.316, 7.687, 18.688], [4.218, 4.126, 20.214], [8.324, 6.014, 19.836], [0.322, 9.352, 22.108], [8.097, 5.854, 21.919], [1.716, 0.567, 20.315], [9.486, 0.593, 20.215], [9.35, 6.447, 17.907], [1.431, 7.601, 22.384], [8.39, 4.82, 17.004], [5.578, 4.174, 18.717], [6.963, 8.981, 18.179], [2.805, 0.607, 23.863], [0.407, 0.523, 18.822], [10.499, 7.596, 23.918], [2.989, 5.815, 19.809], [5.241, 7.602, 23.921], [6.932, 5.85, 18.283], [7.026, 0.723, 20.091], [8.06, 0.602, 23.881], [5.594, 7.568, 18.692], [4.096, 2.352, 23.493], [1.729, 2.194, 18.277], [2.844, 5.848, 21.901], [9.422, 4.28, 19.524], [1.433, 4.1, 22.386], [2.85, 9.363, 21.903], [6.969, 4.048, 20.285], [5.577, 9.355, 22.111], [8.261, 2.319, 19.728], [7.782, 5.137, 15.253], [2.802, 4.103, 23.859], [9.353, 2.348, 23.503], [0.316, 5.849, 22.103], [1.67, 7.556, 20.245], [8.056, 7.603, 23.876], [6.687, 4.103, 22.402], [10.498, 4.099, 23.92], [4.227, 7.544, 20.205], [2.849, 2.35, 21.902], [9.474, 7.678, 20.161], [2.802, 7.604, 23.853], [10.218, 4.119, 16.565], [8.157, 9.449, 19.719], [7.314, 3.195, 17.808], [9.351, 5.848, 23.502], [6.933, 7.59, 20.311], [8.055, 4.101, 23.876], [8.105, 9.36, 21.92], [0.576, 3.886, 18.397], [0.003, 0.599, 23.923], [4.199, 8.771, 17.999], [6.691, 0.603, 22.405], [4.161, 0.517, 19.73], [5.576, 2.352, 22.112], [6.686, 7.603, 22.403], [4.399, 5.821, 18.229], [8.993, 1.605, 15.728], [10.198, 4.82, 13.75], [5.368, 0.463, 17.051], [9.646, 9.443, 18.221], [3.149, 8.164, 13.677], [6.119, 3.587, 13.834], [1.683, 4.08, 20.206], [2.856, 7.145, 16.225], [8.401, 7.918, 14.949], [8.998, 8.491, 11.868], [6.905, 10.427, 11.761], [10.098, 6.795, 10.014]]}, "structure_after_r2SCAN": {"cell_angstrom": [10.5, 10.5, 29.0], "elements": "O O O Si O Si O Si O O O Si Si O Si O Si O O Si O O O Si Si O O O Si Si O Si O Si O Si O Si O Si O O Si O Si O O O O Si O O O O O O O O O O Si O Si O Si O O O O O Si O Hf Hf O Hf O O O O O O Hf O Hf Hf O Hf O Hf O O O O O Hf Hf Hf O O Hf O Hf O O O O Hf Hf O O O Hf O O O Hf O O Hf O O O Hf O O O O O O Hf O Hf O O O Hf O O Hf O O Hf O Rb Rb Rb O O Rb O Rb Rb O Rb Rb", "tags": "111010011010001111101001000000111001010101100100101101010011110010001110222112122122121111221112111212121121212122121122212221212111212212121221111111111111", "positions_angstrom": [[2.422, 5.815, 9.733], [3.519, 1.614, 11.502], [4.8, 0.273, 9.691], [3.048, 6.274, 8.307], [5.579, 5.428, 9.223], [3.704, 4.766, 5.842], [3.866, 1.414, 7.352], [3.585, 0.15, 10.76], [0.601, 7.382, 14.409], [5.513, 8.206, 5.227], [6.524, 5.534, 11.646], [8.765, 9.824, 6.16], [5.03, 0.634, 8.169], [2.208, 0.648, 5.403], [1.512, 7.835, 13.232], [4.019, 9.529, 11.775], [5.601, 7.007, 8.845], [5.033, 10.094, 14.201], [8.558, 1.6, 9.684], [8.962, 6.721, 6.351], [4.19, 6.647, 11.369], [8.94, 5.704, 7.631], [10.147, 10.12, 5.315], [2.836, 5.832, 11.311], [7.987, 1.631, 8.146], [7.657, 6.452, 5.38], [0.04, 3.918, 8.788], [5.44, 9.821, 7.278], [5.764, 9.775, 5.67], [8.961, 4.293, 8.427], [0.987, 9.064, 12.258], [4.428, 8.992, 13.297], [0.69, 1.425, 8.76], [3.611, 1.467, 5.752], [2.461, 5.691, 5.239], [5.743, 6.99, 11.599], [8.666, 0.412, 7.35], [9.18, 1.942, 11.208], [1.766, 6.825, 7.486], [0.991, 10.348, 8.953], [6.324, 6.992, 7.424], [7.912, 4.398, 9.699], [3.645, 3.092, 10.846], [6.371, 1.542, 8.219], [6.106, 6.777, 5.819], [9.712, 0.531, 11.858], [8.414, 3.063, 7.497], [5.112, 5.533, 5.416], [2.354, 10.267, 9.816], [1.471, 6.856, 5.877], [6.214, 7.728, 10.171], [10.435, 9.506, 9.833], [4.819, 0.511, 5.075], [3.141, 4.3, 11.82], [8.879, 8.308, 6.756], [5.268, 3.351, 10.568], [3.632, 4.993, 7.462], [3.628, 3.132, 5.429], [1.666, 6.504, 12.161], [0.141, 2.745, 11.013], [10.083, 9.48, 11.497], [5.721, 7.92, 12.897], [1.202, 9.896, 5.822], [1.726, 8.403, 5.342], [6.386, 4.554, 10.326], [1.096, 9.805, 7.426], [4.09, 7.516, 8.505], [7.354, 10.024, 5.343], [8.123, 2.644, 12.121], [2.51, 3.077, 9.656], [0.9, 2.791, 9.583], [10.402, 6.494, 5.609], [4.198, 8.644, 23.395], [9.454, 8.639, 23.408], [5.344, -0.109, 23.829], [3.256, 8.634, 19.616], [1.589, 5.154, 18.182], [0.418, 1.639, 22.011], [9.787, 1.394, 18.159], [5.67, 5.143, 22.01], [5.34, 3.394, 23.825], [1.709, 8.603, 18.202], [4.194, 5.14, 23.395], [8.2, 1.639, 21.824], [3.303, 1.578, 19.623], [1.535, -0.109, 22.293], [4.476, 2.073, 17.989], [0.429, 6.976, 18.615], [4.309, 3.441, 20.121], [8.418, 5.325, 19.776], [0.421, 8.641, 22.012], [8.195, 5.142, 21.824], [1.818, -0.138, 20.202], [9.586, -0.125, 20.119], [9.451, 5.781, 17.777], [1.53, 6.89, 22.289], [8.461, 4.154, 16.936], [5.653, 3.48, 18.627], [7.097, 8.224, 18.065], [2.904, -0.104, 23.768], [0.495, -0.18, 18.732], [10.597, 6.885, 23.823], [3.082, 5.118, 19.716], [5.34, 6.891, 23.826], [7.032, 5.149, 18.212], [7.122, 0.012, 19.936], [8.158, -0.109, 23.786], [5.674, 6.856, 18.62], [4.195, 1.64, 23.397], [1.796, 1.489, 18.162], [2.943, 5.137, 21.806], [9.494, 3.607, 19.378], [1.531, 3.389, 22.29], [2.949, 8.652, 21.808], [7.059, 3.314, 20.179], [5.675, 8.644, 22.016], [8.338, 1.606, 19.646], [7.843, 4.641, 15.22], [2.9, 3.392, 23.764], [9.452, 1.636, 23.407], [0.415, 5.138, 22.007], [1.772, 6.844, 20.144], [8.155, 6.892, 23.781], [6.786, 3.392, 22.306], [10.597, 3.388, 23.825], [4.318, 6.849, 20.109], [2.948, 1.639, 21.807], [9.58, 6.966, 20.072], [2.901, 6.893, 23.758], [10.291, 3.445, 16.443], [8.262, 8.739, 19.632], [7.372, 2.517, 17.653], [9.449, 5.137, 23.406], [7.032, 6.894, 20.214], [8.154, 3.39, 23.78], [8.204, 8.649, 21.825], [0.66, 3.189, 18.305], [0.101, -0.112, 23.828], [4.324, 8.097, 17.899], [6.79, -0.108, 22.31], [4.254, -0.16, 19.628], [5.674, 1.641, 22.017], [6.785, 6.892, 22.307], [4.489, 5.138, 18.106], [9.405, 0.991, 15.579], [10.233, 4.646, 13.893], [5.597, -0.141, 17.12], [9.738, 8.733, 18.114], [3.082, 8.143, 13.683], [6.04, 3.206, 13.99], [1.769, 3.369, 20.08], [2.92, 6.644, 16.162], [8.439, 7.544, 15.734], [8.893, 8.504, 11.762], [6.881, 10.405, 11.908], [9.969, 6.622, 10.285]]}, "run_times": ["melt and quench of 2 cells with the learned potential PET-MAD, 64 runs (156 atoms): 2,021 to 5,232 s each on 4 vCPUs (AMD EPYC, Intel Xeon).", "r²SCAN relaxation, 121 runs (156 atoms): 140 to 1,164 s each on 16 vCPUs (AMD EPYC, Intel Xeon).", "HSE06 single point, 4 runs (156 atoms): 389 to 1,005 s each on 16 vCPUs (AMD EPYC, Intel Xeon)."]}